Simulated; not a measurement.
{"conductor": "Cu (fcc)", "boundary": "Σ5 (001) twist boundary", "disorientation_deg": 36.9, "guest": "Zn", "series": ["The resistance that guests add to the Σ5 (001) twist boundary of Cu (fcc)", "The resistance that Zn adds to conductors' grain boundaries"], "method": "Landauer transmission at zero bias between two semi-infinite perfect crystals, from plane-wave PAW DFT in our DFT code, in r²SCAN, PBEsol and LAK (the meta-GGA of Lebeda, Aschebrock and Kümmel), all on one structure. The junction's potential comes from a slab of 140 atoms, with about 15 Å or more of each crystal, k-points that span 38 Å or more, a Gaussian smearing of 0.1 eV and no search for lower electronic states. Each crystal's potential comes from a bulk run of its own. The plane waves fade out smoothly around 450 eV in r²SCAN, 360 eV in PBEsol and 570 eV in LAK. The conductance per area, G, is averaged over the electrons' energies at 300 K, with the atoms at rest, and is summed over 1,205 inequivalent k-points in r²SCAN, which the program refined. With G₁ and G₂ the perfect crystals' ballistic conductances, the specific resistance is 1/G − (1/G₁ + 1/G₂)/2, a formula that takes the arriving electrons' directions to be randomised. 1 fΩ m² is 10⁻¹⁵ Ω m². Those sizes and methods are of the cell with 3.13 guests per nm². The clean boundary has the same cutoffs, in its own repeat.", "structure_found_by": "The clean boundary is flat, ordered and at 0 K. 11,328 trials on interatomic potentials, ranked by the learned potential PET-MAD, proposed its forms. r²SCAN relaxed the best in a periodic bicrystal, whose boundaries are about 14 Å apart, and this is the lowest that ended soundly, or the simplest that ties with it. It was then set between two perfect crystals at r²SCAN's lattice, which were held at the offset of that bicrystal's grains, and r²SCAN relaxed the 22 Å between them again, in a slab with about 7 Å or more of each. At 1.56 guests per nm², a learned potential proposed the guest's sites, r²SCAN relaxed 10 of them, and the lowest sound one was taken. Each denser cell starts from that site in a smaller repeat, with no new search, so it needn't be the lowest form at its coverage, and whether it would form wasn't calculated. Every cell was relaxed as a bicrystal with guests at one of its two boundaries, whose grains could part and slide, and then between perfect crystals as the clean one was. The guests are an ordered array, and not a random one. The dilute guest had no moment over 0.1 μB, so no cell has spin.", "tests": "On 15 ordered grain boundaries in 11 conductors, 25 Å of each crystal in the slab changed the resistance by at most 0.5%. Relaxing a region about 10 Å thicker around each of those boundaries changed its resistance by at most 2%. As a second code, SIESTA with TBtrans repeated 200 of our smaller ordered boundaries in PBEsol, on the same structures and by the same formula. Of those, 95 had a guest, and 183 were drawn at random. It gave no result on 2 more. Our DFT code's whole resistance differed from SIESTA's by a median 1.3%, and by at most 20%. In seven null tests, in which the guest was the host's own atom in a shaken supercell, the resistance came within 1.5% of the clean boundary's, and our margin for a real change is twice that. Without the refined run, what the guests add in the main method moved by a median 0.2% of the clean boundary's resistance, and by at most 3%, in 51 cells of 19 cases. A null test at copper's coherent twin was then 3.6% off, so without that run the margin is 7% at a boundary that reflects under a tenth.", "lab_check": "We found no usable measurement of what a known amount of an impurity adds to a boundary's resistance. On elemental metals' clean boundaries this method missed its lab check, as in earlier studies, since real polycrystals resisted up to several times as much.", "the_dilute_site": {"about": "In r²SCAN, PBEsol and RPBE, on r²SCAN's structures, scaled to each method's lattice, at a fixed length and at 0 K. A negative energy favours the boundary over the guest's lowest site in the bulk. In 20 tests, twice the area moved such an energy by about 0.04 eV on average (3 to 6% of the mean size), and by 0.2 eV at most. The lab check above isn't of these energies.", "sort": "in place of Cu", "distance_from_the_boundary's_plane_A": 0.88, "segregation_energy_eV": {"r²SCAN": -0.12, "PBEsol": -0.13, "RPBE": -0.11}}, "by_coverage": [{"guests_per_nm2": 1.56, "guests'_spacing_along_their_rows_and_between_those_A": [8.0, 8.0], "doubts": ["Some of these results are doubtful; see the notes after them."], "results": {"r²SCAN": {"specific_resistance_fOhm_m2": 0.158, "conductance_per_fOhm_m2": 0.9418, "perfect_crystal's_ballistic_conductance_per_fOhm_m2": 1.11, "percent_of_channels_reflected": 14.9, "percent_that_must_reflect_for_want_of_a_channel_at_the_same_wavevector_of_this_cell": 2.0, "program's_estimate_of_the_k_sum's_error_in_the_conductance_percent": 0.2}, "PBEsol": {"specific_resistance_fOhm_m2": 0.16, "conductance_per_fOhm_m2": 0.9427, "perfect_crystal's_ballistic_conductance_per_fOhm_m2": 1.11, "percent_of_channels_reflected": 15.1, "percent_that_must_reflect_for_want_of_a_channel_at_the_same_wavevector_of_this_cell": 2.0, "program's_estimate_of_the_k_sum's_error_in_the_conductance_percent": 0.2}, "LAK": {"specific_resistance_fOhm_m2": 0.158, "conductance_per_fOhm_m2": 0.9401, "perfect_crystal's_ballistic_conductance_per_fOhm_m2": 1.1, "percent_of_channels_reflected": 14.8, "percent_that_must_reflect_for_want_of_a_channel_at_the_same_wavevector_of_this_cell": 2.0, "program's_estimate_of_the_k_sum's_error_in_the_conductance_percent": 0.2}}, "clean_boundary's_specific_resistance_fOhm_m2": {"r²SCAN": 0.158, "PBEsol": 0.16, "LAK": 0.156}, "added_resistance_fOhm_m2": {"r²SCAN": 0.0, "PBEsol": 0.0, "LAK": 0.001}, "added_as_percent_of_the_clean": {"r²SCAN": 0, "PBEsol": 0, "LAK": 1}, "agreement": "The change is within our margin of 3% in every method.", "in_r²SCAN": {"guest's_neighbours_within_1.25_times_its_shortest_bonds_A": {"Cu": [2.61, 2.62, 2.63, 2.63, 2.63, 2.63, 2.64, 2.64, 2.64, 2.65, 2.65, 2.65]}, "widening_over_the_clean_boundary_A": 0.02, "grains'_slide_from_the_start_A": 0.06, "largest_change_in_a_distance_under_3.5_A_from_the_start_A": 0.04, "guest's_Bader_charge_e": 0.27}, "notes_on_the_results": {"doubts": ["In r²SCAN and PBEsol and LAK this cell or the clean one lacks the second, refined self-consistent run, so their difference is less sure."]}}, {"guests_per_nm2": 3.13, "guests'_spacing_along_their_rows_and_between_those_A": [5.7, 5.7], "doubts": ["Some of these results are doubtful; see the notes after them."], "results": {"r²SCAN": {"specific_resistance_fOhm_m2": 0.165, "conductance_per_fOhm_m2": 0.9361, "perfect_crystal's_ballistic_conductance_per_fOhm_m2": 1.11, "percent_of_channels_reflected": 15.4, "percent_that_must_reflect_for_want_of_a_channel_at_the_same_wavevector_of_this_cell": 5.0, "program's_estimate_of_the_k_sum's_error_in_the_conductance_percent": 0.3}, "PBEsol": {"specific_resistance_fOhm_m2": 0.167, "conductance_per_fOhm_m2": 0.9367, "perfect_crystal's_ballistic_conductance_per_fOhm_m2": 1.11, "percent_of_channels_reflected": 15.7, "percent_that_must_reflect_for_want_of_a_channel_at_the_same_wavevector_of_this_cell": 5.0, "program's_estimate_of_the_k_sum's_error_in_the_conductance_percent": 0.3}, "LAK": {"specific_resistance_fOhm_m2": 0.165, "conductance_per_fOhm_m2": 0.934, "perfect_crystal's_ballistic_conductance_per_fOhm_m2": 1.1, "percent_of_channels_reflected": 15.4, "percent_that_must_reflect_for_want_of_a_channel_at_the_same_wavevector_of_this_cell": 5.0, "program's_estimate_of_the_k_sum's_error_in_the_conductance_percent": 0.3}}, "clean_boundary's_specific_resistance_fOhm_m2": {"r²SCAN": 0.158, "PBEsol": 0.16, "LAK": 0.156}, "added_resistance_fOhm_m2": {"r²SCAN": 0.007, "PBEsol": 0.007, "LAK": 0.009}, "added_as_percent_of_the_clean": {"r²SCAN": 4, "PBEsol": 4, "LAK": 5}, "agreement": "All 3 methods with a value have it raise the resistance, by 4% to 5%.", "in_r²SCAN": {"guest's_neighbours_within_1.25_times_its_shortest_bonds_A": {"Cu": [2.62, 2.62, 2.62, 2.63, 2.63, 2.63, 2.64, 2.64, 2.65, 2.65, 2.65, 2.65]}, "widening_over_the_clean_boundary_A": 0.05, "grains'_slide_from_the_start_A": 0.02, "largest_change_in_a_distance_under_3.5_A_from_the_start_A": 0.06, "guest's_Bader_charge_e": 0.27}, "notes_on_the_results": {"doubts": ["In r²SCAN and PBEsol and LAK this cell or the clean one lacks the second, refined self-consistent run, so their difference is less sure."]}}], "the_boundary": {"about": "In r²SCAN, for the clean boundary in the periodic bicrystal. A bond joins atoms within 3.05 Å. An atom is disturbed if its neighbours lie, as a root mean square, over a tenth of the shortest bond from their places in either grain.", "lattice_constants_A": [3.576, 3.576, 3.576], "energy_J_m2": 0.824, "excess_volume_A3_per_A2": 0.3, "repeat's_area_A2": 32.0, "the_boundary's_plane_is": "no mirror or glide plane", "disturbed_atoms_per_nm2": 31.3, "net_bonds_missing_per_nm2": 25.0, "shortest_distances_A": {"bicrystal": {"Cu–Cu": 2.35}, "bulk": {"Cu–Cu": 2.53}}}, "structure_at_3.13_guests_per_nm2": {"guest's_place_among_the_atoms_between_counted_from_0": 30, "repeat_in_the_plane_A": [[5.6536, 0.0, 0.0], [0.0, 5.6536, 0.0]], "lower_crystal": {"fills_the_heights_below_A": 2.839, "vectors_A": [[-1.1307, 2.2614, 0.0], [-2.2614, -1.1307, 0.0], [1.6961, -0.5654, 1.7878]], "atoms_A": [["Cu", 3.686, 5.371, 5.521]]}, "atoms_between_A": [["Cu", 1.99, 0.283, 3.736], ["Cu", 5.382, 4.806, 3.735], ["Cu", 3.121, 3.676, 3.737], ["Cu", 0.859, 2.545, 3.736], ["Cu", 4.252, 1.414, 3.736], ["Cu", 3.688, 5.37, 5.529], ["Cu", 1.424, 4.243, 5.529], ["Cu", 4.819, 3.112, 5.529], ["Cu", 2.556, 1.98, 5.527], ["Cu", 0.293, 0.848, 5.529], ["Cu", 1.99, 0.284, 7.315], ["Cu", 4.253, 1.413, 7.315], ["Cu", 0.861, 2.546, 7.315], ["Cu", 3.123, 3.676, 7.316], ["Cu", 5.384, 4.807, 7.327], ["Cu", 2.557, 1.98, 9.098], ["Cu", 3.679, 5.374, 9.107], ["Cu", 0.297, 0.858, 9.107], ["Cu", 1.434, 4.24, 9.108], ["Cu", 4.817, 3.103, 9.108], ["Cu", 5.384, 4.809, 10.848], ["Cu", 3.114, 3.653, 10.907], ["Cu", 0.886, 2.536, 10.908], ["Cu", 4.23, 1.423, 10.909], ["Cu", 2.001, 0.308, 10.91], ["Cu", 4.88, 3.129, 12.644], ["Cu", 1.41, 4.3, 12.646], ["Cu", 3.703, 5.309, 12.65], ["Cu", 0.236, 0.836, 12.651], ["Cu", 2.564, 1.982, 12.87], ["Zn", 5.4, 4.813, 14.606], ["Cu", 2.105, 3.665, 14.817], ["Cu", 0.904, 1.514, 14.819], ["Cu", 4.25, 2.463, 14.822], ["Cu", 3.054, 0.319, 14.824], ["Cu", 0.311, 3.14, 16.58], ["Cu", 1.428, 5.376, 16.58], ["Cu", 4.845, 0.841, 16.582], ["Cu", 3.727, 4.257, 16.581], ["Cu", 2.577, 1.991, 16.638], ["Cu", 3.146, 0.287, 18.384], ["Cu", 4.282, 2.559, 18.384], ["Cu", 0.874, 1.423, 18.384], ["Cu", 2.01, 3.694, 18.384], ["Cu", 5.405, 4.817, 18.393], ["Cu", 2.578, 1.991, 20.164], ["Cu", 3.709, 4.251, 20.176], ["Cu", 1.448, 5.384, 20.177], ["Cu", 4.839, 0.86, 20.176], ["Cu", 0.318, 3.121, 20.176], ["Cu", 4.273, 2.555, 21.963], ["Cu", 3.143, 0.297, 21.963], ["Cu", 2.015, 3.686, 21.963], ["Cu", 0.884, 1.427, 21.963], ["Cu", 5.406, 4.818, 21.963], ["Cu", 0.318, 3.122, 23.754], ["Cu", 4.841, 0.861, 23.754], ["Cu", 3.71, 4.253, 23.754], ["Cu", 2.579, 1.991, 23.755], ["Cu", 1.449, 5.383, 23.754]], "upper_crystal": {"fills_the_heights_above_A": 24.651, "vectors_A": [[-2.2614, 1.1307, 0.0], [-1.1307, -2.2614, 0.0], [1.6961, 0.5654, 1.7878]], "atoms_A": [["Cu", 2.58, 1.991, 20.181]]}}, "run_times": ["r²SCAN relaxation between two leads, in our DFT code (100 atoms): 19 s on one H200.", "r²SCAN relaxation of a bicrystal and its third vector, in our DFT code, 2 runs (150 atoms): 115 to 257 s each on 32 vCPUs (AMD EPYC, Intel Xeon).", "r²SCAN relaxation between two leads, in our DFT code (200 atoms): 455 s on 32 vCPUs (AMD EPYC 9755).", "r²SCAN transmission in our DFT code (280 atoms): 633 s on one H100.", "PBEsol transmission in our DFT code (280 atoms): 385 s on one H100.", "LAK transmission in our DFT code (280 atoms): 1,174 s on one H100.", "r²SCAN transmission in our DFT code, 2 runs (140 atoms): 1,656 to 1,951 s each on 32 vCPUs (AMD EPYC, Intel Xeon).", "PBEsol transmission in our DFT code, 2 runs (140 atoms): 2,868 to 3,924 s each on 32 vCPUs (Intel Xeon).", "LAK transmission in our DFT code, 2 runs (140 atoms): 1,761 to 2,700 s each on 32 vCPUs (AMD EPYC, AMD EPYC 9755).", "r²SCAN relaxation of a bicrystal and its third vector, in our DFT code, 2 runs (75 atoms): 81 to 151 s each on 16 vCPUs (AMD EPYC, AMD EPYC 9755).", "r²SCAN relaxation between two leads, in our DFT code (100 atoms): 15 s on one H100."]}